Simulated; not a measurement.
{"formula": "GeTe", "space_group": "R3m", "property": "point defect", "of": {"defect": "interstitial O"}, "method": {"name": "DD-RSH-CAM supercell at one k-point, with the atoms relaxed from where r²SCAN+rVV10 left them after a search in PBEsol, and corrected for its size, with r²SCAN+rVV10's changes of energy in a larger supercell of 100 atoms", "program": "VASP 6.6.1, with our DFT code for the band gap and the permittivities, our DFT code for the step to the valence-band top and the gap's change on relaxing, and pydefect 0.10.1 for the correction", "known_error": "This sort of defect wasn't checked systematically, but donors' levels deeper than 0.1 eV were 0.4 eV from measured ones on average, and anion vacancies' 0.2 eV; those tests had no larger supercell and no relaxation in the hybrid. This method failed a later check on impurities in Ge, which was that check's only host with a gap under 1 eV. It missed 3 of 7 measured levels, and we allowed at most a fifth. With each missed one put at a band edge, it was off by 30% of the gap on average, and a guess of mid-gap by 38%. That leaves out 23 more, which it hadn't settled or hadn't been run for. Any check of this hybrid's levels against measurement, here or in the notes, used r²SCAN's step from the supercell's highest filled level to the valence-band top. None was repeated with the hybrid's own step, which is used here. That step is calculated in our DFT code, and is taken to be the same in VASP. VASP's relaxation of the perfect crystal in the hybrid isn't borne out by our DFT code, in which it raises the energy by 0.4 meV per atom, so its effect on the band edges is unsure."}, "notes": ["Charges from 0 to −2 were calculated, in a supercell of 50 atoms whose images lie 10.8 Å apart. There, at one mean-value k-point, away from Γ, VASP relaxed nine defect structures with PBEsol, and then, with r²SCAN+rVV10, the best at each charge that the defect held. A relaxation stops, often at its first step in the second functional, once it is predicted to gain under 4 meV more in the first or 8 meV in the second, and that gain is counted. One that runs out of steps may have up to 50 meV left. The size correction (after Kumagai and Oba) uses a static permittivity of 39 to 104 by axis.", "Only its likeliest places were calculated, so a lower one may have been missed. Only the nearest neighbours are listed, so longer bonds may be left out.", "The remaining notes are on the crystal's structure and ground state.", "A real form can lie above another if it is made at high pressure or temperature. DFT can also misrank two forms, as r²SCAN puts rutile above anatase, and hcp Co above bcc.", "Without spin–orbit coupling, a narrow gap in r²SCAN+rVV10 of a compound of Sb, Te, Hg or Tl can be too wide as well as too narrow."], "caution": "The crystal's structure or ground state is in some doubt; see the notes after the results.", "structure": {"cell": {"a": 4.172, "c": 10.81}, "sites": [["Ge", "3a", 0, 0, 0], ["Te", "3a", 0, 0, 0.4677]], "relaxed_in": "r²SCAN+rVV10", "starting_structure": "a calculated one from the Materials Project"}, "values": {"host_band_gap_eV": 0.56, "stable_charges": [0, -2], "further_charges_may_be_stable": true, "transition_levels": [{"charges": "0/-2", "above_valence_band_eV": 0.01, "below_conduction_band_eV": 0.56}]}, "ground_state": {"method": "r²SCAN+rVV10", "program": "our DFT code", "energy_above_hull_meV_per_atom": 24, "magnetic_order": "none"}, "notes_on_the_results": {"notes": ["VASP then relaxed the perfect cell and three of the defect's structures in DD-RSH-CAM, on the same lattice but without dispersion forces. The perfect cell's atoms moved by up to 0.01 Å, which gained 0.01 eV, and the defect's structures were given the same moves beforehand. The valence-band top is the perfect cell's highest level, moved by DD-RSH-CAM's own step from its k-point to the true top, and the gap of 0.6 eV is DD-RSH-CAM's by our DFT code. These values leave out spin–orbit coupling, which narrows the ground state's gap by 0.08 eV. The step from the perfect cell's highest filled level to the valence-band top is 0.46 eV, by two DD-RSH-CAM runs in our DFT code: the relaxed perfect supercell at its one k-point, and the crystal's own cell on a k-mesh, with its atoms given that part of the supercell's moves which keeps the crystal's symmetry. Having only one k-point shifts that level, usually downwards through the exact exchange, and counting the step from it cancels that error. DD-RSH-CAM's share of exact exchange falls from 100% at short range to 3% at long range, which is the inverse of the crystal's electronic permittivity, and is half way between at 0.4 Å.", "With r²SCAN+rVV10, VASP also relaxed the states that are stable or nearly so in a larger supercell, of 100 atoms whose images lie 14.0 Å apart, and corrected them likewise. That changed their energies by +0.11 eV at 0, +0.10 eV at −1 and −0.07 eV at −2. DD-RSH-CAM wasn't run in that cell, and its energies at those charges are given the same changes.", "As the Fermi level rises through the gap, the defect's charge goes from 0 to −2. (0/−2) lies 0.01 eV above the valence-band top and 0.56 eV below the conduction-band bottom. It takes more than one electron at once, but there the charge −1 lies 0.00 eV higher by a hydrogen-like estimate, so near that a negative U isn't shown. No positive state was found to be stable in the gap.", "Counting from the valence-band top, the study from r²SCAN+rVV10's energies, in HSE06's gap of 0.7 eV, has (0/−2) at 0.06 eV. That puts (0/−2) 0.66 eV below HSE06's conduction-band bottom.", "At a charge of −2, it has 3 Ge at 1.93 Å. At a charge of 0, it has 1 Ge at 1.80 Å and 1 Te at 1.94 Å.", "The defect's own relaxation in DD-RSH-CAM gained 0.04 eV at 0, 0.04 eV at −1 and 0.04 eV at −2.", "No run was made at a positive charge, since the search stops where PBEsol shows no level of the defect's own for more holes, so such a state isn't ruled out.", "The functionals r²SCAN+rVV10, HSE06 and DD-RSH-CAM agree that this defect can turn negative (an acceptor level), and that it is stable at a charge of 0 and −2. A level counts here however deep it is, and needn't dope the crystal. Further charges may be stable in each. The one level that can be compared is (0/−2): r²SCAN+rVV10, HSE06 and DD-RSH-CAM put it 8%, 14% and 2% of the way up their gaps, and differ by 12% of the gap. These results aren't independent: each hybrid starts from r²SCAN+rVV10's structures and spins and tries no other charge, and r²SCAN+rVV10 takes HSE06's band edges.", "The remaining notes are on the crystal's structure and ground state.", "The crystal lies 24 meV per atom above another structure of this formula, one from Alexandria in space group R-3m, whose strongest bonds, judged by their lengths, form layers."]}, "run_times": {"this_property": ["Our DFT code, r²SCAN DFPT permittivity and Born charges with their ground state (2 atoms, 9×9×9 k-mesh, 18×18×18 k-mesh for the density and further k-points of its own for the field's response): 2.1 min on 4 vCPUs (Intel Xeon 6975P-C).", "Our DFT code, RPA@r²SCAN dielectric matrix at one q-point with its ground state (2 atoms, 2×2×2 k-mesh, 488 empty bands, 150 eV screening cutoff): 3 s on 4 vCPUs (AMD EPYC).", "Our DFT code, DD-RSH-CAM single point (2 atoms, 7×7×7 k-mesh): 14 s on 16 vCPUs (AMD EPYC).", "Our DFT code, DD-RSH-CAM's screened stand-in single point with band energies (2 atoms, 7×7×7 k-mesh, bands at 8 k-points): 44 s on 16 vCPUs (AMD EPYC).", "Our DFT code, r²SCAN single point, 2 runs (2 atoms): 4 s (9×9×9 k-mesh) and 7 s (196 k-points) on 4 vCPUs (Intel Xeon).", "Our DFT code, r²SCAN single point with band energies, 4 runs (2 atoms): from 4 s (432 k-points, bands at 45 k-points) to 12 s (432 k-points, bands at 249 k-points) on 4 vCPUs, summing to 24 s.", "Our DFT code, HSE06 single point with band energies (2 atoms, 7×7×7 k-mesh, bands at 8 k-points): 24 s on 16 vCPUs (AMD EPYC).", "Our DFT code, r²SCAN DFPT Γ-point phonons, permittivity and Born charges with their ground state (2 atoms, 9×9×9 k-mesh, 18×18×18 k-mesh for the density and further k-points of its own for the field's response): 2.0 min on 4 vCPUs (AMD EPYC).", "pydefect, finite-size charge corrections, 10 runs: 2 to 4 s each on 4 vCPUs (AMD EPYC), summing to 30 s.", "Our DFT code, DD-RSH-CAM single point of the perfect supercell for the step to the valence-band top (50 atoms, 1 k-point): 45 s on 16 vCPUs (Intel Xeon).", "Our DFT code, DD-RSH-CAM single point with band edges, on the relaxed atoms, for the step to the valence-band top (2 atoms, 448 k-points): 35 s on 16 vCPUs (Intel Xeon).", "Our DFT code, DD-RSH-CAM single point with band edges for the step to the valence-band top (2 atoms, 448 k-points): 35 s on 16 vCPUs (Intel Xeon).", "Its runs, timed or not, include those on the perfect crystal, and the semilocal search for the defect's structures."]}}